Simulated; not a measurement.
{"formula": "CsMn2SbCl8", "space_group": "R32", "property": "relaxed structure and formation energy", "method": {"name": "r²SCAN+U+rVV10 (U = 1.7 eV on Mn)", "program": "dft", "known_error": "On oxides and halides with a U in our tests, it missed measured formation enthalpies by 0.03 eV per atom and volumes by 2% on average. Its competing phases and elements may have used any of our builds. Put on one zero, their energies agreed within 0.13 meV per atom in nine of ten, but about one magnetic run in fifty ended in another state."}, "notes": ["A learned potential took the relaxation's first steps, and DFT finished it. No distortion of lower symmetry was looked for, except any that an order of spins or orbitals brings, so the crystal may be unstable against one.", "The values with spin–orbit coupling rest on a further run, with no atom moved and the spins started along c. All the others leave it out.", "The hull is built from a list of measured and predicted phases of these elements, in the same method. Most of those were relaxed by a learned potential and then loosely by DFT, which in a few left the potential's cell as it was.", "The energies of the metals with a U, and of O₂, F₂ and Cl₂, each have a shift that is fitted to measured formation enthalpies.", "A label such as Cl1 counts that element's sites, in the structure's order.", "The formation energy is relative to bcc Cs, Mn's fitted energy, rhombohedral Sb and Cl₂'s fitted energy.", "Our list of phases has no other structure of this formula, so none was compared.", "In our tests on five chlorides and bromides, the gap in r²SCAN with a U was up to 1.5 eV too narrow.", "With spin–orbit coupling a gap in r²SCAN+U+rVV10 is usually too narrow, so it needn't be nearer the real one than the gap without.", "r²SCAN+U+rVV10 can choose the wrong magnetic order, or give one to a crystal that really has none."], "caution": "Some of these results are doubtful; see the notes after them.", "structure": {"cell": {"a": 6.352, "c": 29.267}, "sites": [["Cs", "3a", 0, 0, 0], ["Mn", "6c", 0, 0, 0.2527], ["Sb", "3b", 0, 0, 0.5], ["Cl", "6c", 0, 0, 0.3307], ["Cl", "18f", 0.0238, 0.3362, 0.5586]], "relaxed_in": "r²SCAN+U+rVV10 (U = 1.7 eV on Mn)", "before_relaxation": {"source": "a calculated one from the Alexandria database", "space_group": "R32", "cell": {"a": 6.49, "c": 32.809}, "sites": [["Cs", "3a", 0, 0, 0], ["Mn", "6c", 0, 0, 0.243], ["Sb", "3b", 0, 0, 0.5], ["Cl", "6c", 0, 0, 0.3124], ["Cl", "18f", 0.0087, 0.323, 0.5533]]}}, "values": {"formation_energy_eV_per_atom": -1.439, "energy_above_hull_meV_per_atom": 134, "band_gap_eV": 3.05, "gap_is_direct": false, "least_direct_gap_eV": 3.14, "density_g_per_cm3": 3.16, "volume_Å3_per_atom": 28.41, "magnetic_order": "antiferromagnetic", "kind_of_order_is_decided_in_this_method": true, "net_moment_μB_per_formula_unit": 0.0, "formation_energy_with_spin_orbit_eV_per_atom": -1.435, "band_gap_with_spin_orbit_eV": 2.88, "dimensions_of_bonding": 3, "is_polar": false, "nearest_neighbours_Å": {"Mn–Cl": 2.28, "Sb–Cl": 2.68, "Cs–Cl": 3.67}, "neighbours": {"Cs": "12 Cl (6 at 3.67 and 6 at 3.76 Å) [CsCl₁₂ anticuboctahedron]", "Mn": "4 Cl (1 at 2.28 and 3 at 2.40 Å) [MnCl₄ tetrahedron]", "Sb": "6 Cl at 2.68 Å [SbCl₆ trigonal prism]", "Cl1": "1 Mn at 2.28 Å and 3 Cs at 3.67 Å", "Cl2": "1 Mn at 2.40 Å, 1 Sb at 2.68 Å (Mn–Cl–Sb 122°) and 1 Cs at 3.76 Å"}, "lowest_mixture_of_other_formulas": [{"formula": "CsMn4Cl9", "space_group": "I4_1/a", "share_of_atoms": 0.486, "formation_energy_eV_per_atom": -1.759, "structure_is_from": "the Materials Project"}, {"formula": "CsSb4Cl13", "space_group": "I-4", "share_of_atoms": 0.375, "formation_energy_eV_per_atom": -1.181, "structure_is_by_analogy": true}, {"formula": "CsMnCl3", "space_group": "R-3m", "share_of_atoms": 0.139, "formation_energy_eV_per_atom": -1.982, "structure_is_from": "the Materials Project"}], "energy_above_that_mixture_meV_per_atom": 134}, "notes_on_the_results": {"notes": ["The crystal's relaxation moved far from the starting structure.", "Through its 4 Cl, Mn shares corners with 3 Sb. Through its 6 Cl, Sb shares corners with 6 Mn. That count leaves out Cs.", "Occupations of the d shells' natural orbitals, out of 1 for each spin, with U = 1.7 eV on Mn: Mn, majority 1.00 × 2, 0.99 × 3 and minority 0.09, 0.07 × 2, 0.04 × 2.", "The band gap is indirect, from a point near k = (0.1, 0.05, 0.08) to the zone-boundary point k = (0, 0.5, 1). The least direct gap lies at a point near k = (0.19, 0, 0.08). Here k is in the reciprocal axes of the conventional cell."]}, "run_times": {"relaxation_and_ground_state": ["The learned potential PET-OMat, first guess at the structure, which DFT may not use (12 atoms): 9 s on 4 vCPUs (Intel Xeon).", "r²SCAN+U+rVV10 single point, 7 runs (spin-polarised): from 17 s (12 atoms, 36 k-points, light settings) to 26 s (12 atoms, 75 k-points, light settings) on 4 vCPUs (Intel Xeon), summing to 2.5 min.", "r²SCAN+U+rVV10 single point, 12 runs (spin-polarised): from 8 s (12 atoms, 98 k-points, light settings) to 26 s (24 atoms, 50 k-points, light settings) on 16 vCPUs (Intel Xeon), summing to 3.0 min.", "r²SCAN+U+rVV10 relaxation, 2 runs (12 atoms, 36 k-points, spin-polarised): 7 s (2 steps) and 16 s (8 steps) on 16 vCPUs (Intel Xeon).", "r²SCAN+U+rVV10 single point with band energies, 4 runs (12 atoms, spin-polarised): from 14 s (25 k-points, bands at 12 k-points) to 23 s (108 k-points, bands at 60 k-points) on 16 vCPUs (Intel Xeon), summing to 73 s.", "r²SCAN+U+rVV10+SOC single point with band energies, 2 runs (12 atoms, 25 k-points): 16 s (bands at 12 k-points) and 64 s (with a search for the band edges over many further k-points) on 16 vCPUs (Intel Xeon).", "Together these used 1.8 vCPU-hours."]}}